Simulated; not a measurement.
{"formula": "YbRh2SiP", "space_group": "I4mm", "property": "electric field gradients and quadrupole couplings", "method": {"name": "r²SCAN", "program": "dft", "known_error": "In our tests on 74 crystals, 83 quadrupole couplings of various elements lay typically 10% from the measured ones, and within 25% four times in five, though small ones can be far off."}, "notes": ["The gradients are for atoms at rest. Vzz is the tensor's principal value of largest size.", "Spin–orbit coupling is left out, which can move the gradients at and beside Yb. In our tests it moved some heavy elements' by next to nothing, and Bi's in Bi₂Se₃ by over half.", "The remaining notes are on the crystal's structure and ground state.", "r²SCAN binds trivalent Yb too weakly, by about 0.6 eV for each Yb atom beyond its usual error, and divalent YbCl₂ by 0.4, in our tests against measurement. It also puts Yb's filled 4f levels too high, which narrows the gap of a compound of divalent Yb or closes it."], "caution": "Some of these results are doubtful; see the notes after them.", "structure": {"cell": {"a": 3.99, "c": 9.852}, "sites": [["Yb", "2a", 0, 0, 0], ["Rh", "4b", 0, 0.5, 0.2472], ["Si", "2a", 0, 0, 0.3788], ["P", "2a", 0, 0, 0.6145]], "relaxed_in": "r²SCAN", "starting_structure": "a calculated one from the Open Quantum Materials Database"}, "values": {"sites": {"Yb": {"Vzz_1e21_V_per_m2": null}, "Rh": {"Vzz_1e21_V_per_m2": -1.43, "asymmetry": 0.44}, "Si": {"Vzz_1e21_V_per_m2": 1.54, "asymmetry": 0.0}, "P": {"Vzz_1e21_V_per_m2": 1.93, "asymmetry": 0.0, "Vzz_axis": "along c (towards a neighbouring Si)"}}}, "ground_state": {"method": "r²SCAN", "program": "dft", "energy_above_hull_meV_per_atom": 0, "magnetic_order": "none"}, "notes_on_the_results": {"notes": ["In 10²¹ V/m², Vzz comes out as −7.95 (asymmetry 0.00) at Yb. That isn't given as a value, since the f shell may be partly filled, and this calculation can't be relied on for which of its orbitals are filled.", "By Löwdin's projections, P's p orbital along the axis of Vzz holds 1.11 electrons, and the two across it 1.23 each on average. These counts move charge from anions to cations, so they compare only between sites with like neighbours, and to about 0.03 electron. In our tests an imbalance of under 0.2 electron followed the gradient poorly.", "At Rh and Si, a coarser mesh of k-points may change the gradient by up to a quarter, or by 0.04 × 10²¹ V/m² where it is small.", "The remaining notes are on the crystal's structure and ground state.", "Spin–orbit coupling takes the ground state's density of states at the Fermi level from 0.60 to 1.04 per eV per atom. So large a change may come from a sharp peak, and is then unreliable."]}, "run_times": {"this_property": ["r²SCAN single point with electric field gradients, 2 runs (5 atoms): 20 s (2,304 k-points) and 38 s (5,400 k-points) on 4 vCPUs (AMD EPYC).", "r²SCAN single point (5 atoms, 1,125 k-points): 12 s on 4 vCPUs (AMD EPYC).", "Together these used 4.7 vCPU-minutes."]}}